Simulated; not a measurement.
{"formula": "LaGaN", "space_group": "Cmcm", "property": "Bader charges", "method": {"name": "r²SCAN, with Bader's analysis of the density", "program": "our DFT code", "known_error": "In our tests on over 100 crystals, our DFT code's and VASP's mean charges of an element differed by 0.01 e in the median, and by about 0.3 e at most, in perchlorates, where our DFT code's match a calculation with all the electrons."}, "notes": ["A Bader charge is not an oxidation state: in a salt it's usually smaller, and in an alloy it also counts how the atoms share the space.", "Our own script averages the atoms' charges, and gives any maximum of the density on a bond between two like atoms of a non-metal or metalloid to those atoms.", "Electrons between the atoms, as in an electride, count as an atom's unless the density has a maximum there."], "structure": {"cell": {"a": 3.723, "b": 14.43, "c": 4.079}, "sites": [["La", "4c", 0, 0.1606, 0.25], ["Ga", "4c", 0, 0.4587, 0.25], ["N", "4c", 0, 0.326, 0.25]], "relaxed_in": "r²SCAN", "starting_structure": "a calculated one from the Alexandria database"}, "values": {"mean_charges_e": {"La": 1.72, "Ga": 0.0, "N": -1.72}, "mean_basin_volumes_Å3": {"La": 20.6, "Ga": 18.6, "N": 15.5}}, "ground_state": {"method": "r²SCAN", "program": "our DFT code", "energy_above_hull_meV_per_atom": 76, "magnetic_order": "none"}, "notes_on_the_results": {"notes": ["The remaining notes are on the crystal's structure and ground state.", "The crystal's relaxation began in space group P2_1/m with 6 atoms in the primitive cell, and ended within 0.03 Å of the higher symmetry of space group Cmcm.", "The crystal lies 76 meV per atom above another structure of this formula, one built by analogy with a form of AcGaN, in space group R-3m."]}, "run_times": {"this_property": ["Our DFT code, r²SCAN single point with Bader charges (6 atoms, 780 k-points): 32 s on 4 vCPUs (AMD EPYC)."]}}